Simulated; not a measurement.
{"formula": "ZrPd12Au6", "space_group": "R-3", "property": "electric field gradients and quadrupole couplings", "method": {"name": "r²SCAN", "program": "our DFT code", "known_error": "These runs use's own PAW data, which differ from the ground state's."}, "notes": ["The gradients are for atoms at rest. Vzz is the tensor's principal value of largest size. A coupling is the size of eQVzz/h, for the isotope's tabulated quadrupole moment Q (Stone, IAEA, INDC(NDS)-0833, 2021). A site's number counts its element's sites in the structure's order.", "Spin–orbit coupling is left out, which can move the gradients at and beside Au. In our tests it moved some heavy elements' by next to nothing, and Bi's in Bi₂Se₃ by over half."], "caution": "Some of these results are doubtful; see the notes after them.", "values": {"sites": {"Zr": {"Vzz_1e21_V_per_m2": -1.31, "asymmetry": 0.0, "isotope": "91Zr", "quadrupole_coupling_size_MHz": 5.57, "highest_NQR_line_MHz": 1.67}, "Pd1": {"Vzz_1e21_V_per_m2": 4.72, "asymmetry": 0.17, "isotope": "105Pd", "quadrupole_coupling_size_MHz": 75.3, "highest_NQR_line_MHz": 22.5}, "Pd2": {"Vzz_1e21_V_per_m2": 6.18, "asymmetry": 0.19, "isotope": "105Pd", "quadrupole_coupling_size_MHz": 98.7, "highest_NQR_line_MHz": 29.4}, "Au": {"Vzz_1e21_V_per_m2": 1.53, "asymmetry": 0.98, "isotope": "197Au", "quadrupole_coupling_size_MHz": 20.3, "highest_NQR_line_MHz": 11.6}}}, "structure": {"cell": {"a": 12.289, "c": 6.952}, "sites": [["Zr", "3a", 0, 0, 0], ["Pd", "18f", 0.0171, 0.1383, 0.6692], ["Pd", "18f", 0.0721, 0.5623, 0.6672], ["Au", "18f", 0.0339, 0.2788, 0.3303]], "relaxed_in": "r²SCAN", "starting_structure": "a guess, made by putting other elements into another crystal's structure, and relaxing or resizing it with learned potentials"}, "ground_state": {"method": "r²SCAN", "program": "our DFT code", "energy_above_hull_meV_per_atom": 0, "magnetic_order": "none"}, "notes_on_the_results": {"notes": ["At Au, a coarser mesh of k-points changes the gradient by 5%.", "By Löwdin's projections in our DFT code, Au's d orbitals hold 9.72 electrons, and dxy + dx²−y² − (dxz + dyz)/2 − dz² is −0.01, with z along the axis of Vzz. These counts move charge from anions to cations, so they compare only between sites with like neighbours, and to about 0.03 electron. A positive imbalance makes Vzz more positive, but uneven p orbitals, which aren't counted, often outweigh it.", "The gradient at Pd1 and Pd2 is what is left of large parts that cancel. In our repeats of gradients over 0.3 × 10²¹ V/m² that passed our other checks, our DFT code's and VASP's sizes differed by over a quarter at 3 of 36 sites of Pd.", "The gradient at Au is less sure than the known error says. Those of linear gold(I) were 11 to 38% too small, and those of square-planar gold(III) up to 1.9 mm/s off, most of all where the measured one is near zero.", "At Zr, Pd1 and Pd2, a coarser mesh of k-points may change the gradient by up to a quarter, or by 0.04 × 10²¹ V/m² where it is small.", "Where the asymmetry is near 1, Vzz's sign and axis say little."]}, "run_times": {"this_property": ["Our DFT code, r²SCAN single point with electric field gradients (19 atoms, 9×9×9 k-mesh): 37 s on 16 vCPUs (Intel Xeon).", "Our DFT code, r²SCAN single point with electric field gradients on a coarser k-mesh as a check (19 atoms, 7×7×7 k-mesh): 2.7 min on 4 vCPUs (Intel Xeon).", "Our DFT code, r²SCAN single point (19 atoms, 7×7×7 k-mesh): 47 s on 16 vCPUs (Intel Xeon).", "Together these used 33 vCPU-minutes."]}}